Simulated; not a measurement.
{"formula": "Rb4Pa3NpS12", "space_group": "Im-3m", "property": "magnetic ground state among collinear orders", "method": {"name": "r²SCAN+rVV10", "program": "dft", "known_error": "On compounds of Ce, Yb and the actinides in our tests, it told rightly whether a magnet has a net moment or is an antiferromagnet in 29 of 41, and gave moments to 30 of 43 that have no magnetic order."}, "notes": ["The moments are spins alone, and a site's is that within a sphere whose radius is about 0.4 of its atom's shortest bond.", "A label such as S2 counts that element's sites, in the structure's order.", "The values with spin–orbit coupling rest on a further run, with no atom moved and the spins started along c. All the others leave it out. A small change in an actinide's spin doesn't show that the coupling matters little.", "Few compounds of Pa have been made, so a missing competing phase is likelier than usual.", "A partly filled 5f shell has several states in r²SCAN, and a calculation can end in one that is up to 0.1 eV per atom above the lowest, with another gap and another ranking of the magnetic orders.", "The moments on neptunium are the spins alone, without the orbital moment, which opposes the spin and is usually as large or larger. The real moments on neptunium, and their order, may be quite different, or they may vanish.", "r²SCAN puts the filled 5f levels of neptunium too high and the empty ones too low, so the real gap may be much wider than r²SCAN's.", "The ground state's band edges weren't searched for again with spin–orbit coupling, so its gap with that may be too wide. The ground state's two gaps alone don't show whether spin–orbit coupling has inverted the bands.", "With spin–orbit coupling a gap in r²SCAN+rVV10 is usually too narrow, unless the bands are inverted, so it needn't be nearer the real one than the gap without."], "caution": "Some of these results are doubtful; see the notes after them.", "values": {"magnetic_order": "ferrimagnetic", "kind_of_order_is_decided_in_this_method": false, "net_moment_μB_per_formula_unit": 1.0, "magnetisation_T": 0.02, "site_moments_μB": {"Np": [2.87, -1.66], "S2": [0.09, -0.03]}, "with_spin_orbit": {"sizes_of_spin_moments_μB": {"Np": {"from": 1.47, "to": 2.71}}, "net_spin_moment_μB_per_formula_unit": 0.96}, "without_it_on_the_same_k_points": {"sizes_of_spin_moments_μB": {"Np": {"from": 1.66, "to": 2.87}}, "net_spin_moment_μB_per_formula_unit": 1.0}, "list_of_orders": [{"order": "the ground state's order (spins opposed in 1/3 of the Np–Np pairs at 9.00 Å)", "energy_meV_per_magnetic_atom": -2.2}, {"order": "parallel spins", "energy_meV_per_magnetic_atom": 0}, {"order": "spins opposed in all of the Np–Np pairs at 9.00 Å", "energy_meV_per_magnetic_atom": 0.3}]}, "structure": {"cell": {"a": 10.447}, "sites": [["Rb", "8c", 0.25, 0.25, 0.25], ["Pa", "6b", 0, 0.5, 0.5], ["Np", "2a", 0, 0, 0], ["S", "12d", 0.25, 0, 0.5], ["S", "12e", 0.2489, 0, 0]], "relaxed_in": "r²SCAN+rVV10", "starting_structure": "a calculated one from the Alexandria database"}, "ground_state": {"method": "r²SCAN+rVV10", "program": "dft", "energy_above_hull_meV_per_atom": 33}, "notes_on_the_results": {"notes": ["By their coarse meshes of k-points, the list's energies can be several meV off.", "The magnetic order is undecided, since the states that were compared may fill their orbitals differently. The values are for the one that ends lowest. Spins are opposed in half of the Np–Np pairs at 9.05 Å and in 2/3 at 10.45 Å.", "This is the lowest state found from 13 collinear starts. The list's distances and energies, per Np, are from rougher runs with fewer k-points, on one structure close to the final one. With the full k-points, this state lies 44 meV per Np below parallel spins.", "Parallel spins weren't found with it split alike, so the difference between the two isn't a coupling of spins alone.", "A distortion to a lower symmetry shifts atoms by up to 0.10 Å, which is averaged out in the structure that is given. Before that averaging, half of Np has 6 S (4 at 2.53 and 2 at 2.56 Å) and half has 6 S (2 at 2.65 and 4 at 2.66 Å).", "The spins lie far apart for so large a coupling. So the final difference probably comes from a distortion or a state that only one of the orders reached."]}}